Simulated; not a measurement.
{"formula": "BaB12H12", "space_group": "P31c", "property": "elastic stiffness", "method": {"name": "r²SCAN, from the stresses under strains of about 1% with the atoms relaxed, at 0 K", "program": "dft", "known_error": "In our tests of r²SCAN on semiconductors and insulators without moments, the bulk modulus was typically 6% from the measured one (167 crystals), and the shear modulus 4%, mostly too high (57)."}, "notes": ["The constants are the independent ones, in Voigt's notation, with x along a and y in the plane of a and b.", "The first three moduli are a polycrystal's, as Hill's means of Reuss's and Voigt's bounds, and they give the sound speeds and the Debye temperature. The hydrostatic bulk modulus is a single crystal's, in the limit of zero pressure. The minimum conductivity is Cahill's estimate of what vibrations alone would carry in the same solid fully disordered, at high temperature, and isn't the crystal's.", "An elastically stable crystal can still have unstable vibrations.", "The remaining notes are on the crystal's structure and ground state.", "The gap in r²SCAN is typically 20 to 30% too narrow, by our tests."], "values": {"bulk_modulus_GPa": 18.4, "shear_modulus_GPa": 9.1, "young_modulus_GPa": 23.3, "poisson_ratio": 0.29, "elastically_stable": true, "elastic_constants_GPa": {"C11": 29.8, "C12": 13.7, "C13": 11.1, "C33": 34.0, "C44": 9.2, "C15": -0.5}, "density_g_per_cm3": 1.71, "hydrostatic_bulk_modulus_GPa": 18.4, "bulk_modulus_bounds_GPa": [18.4, 18.4], "shear_modulus_bounds_GPa": [9.0, 9.1], "universal_anisotropy_index": 0.11, "bulk_over_shear_modulus": 2.03, "young_moduli_along_x_y_z_GPa": [22.2, 22.2, 28.3], "linear_compressibilities_along_x_y_z_per_TPa": [18.6, 18.6, 17.3], "longitudinal_sound_speed_km_per_s": 4.22, "transverse_sound_speed_km_per_s": 2.3, "mean_sound_speed_km_per_s": 2.57, "debye_temperature_K": 345, "minimum_lattice_thermal_conductivity_W_per_m_K": 1.0}, "structure": {"cell": {"a": 7.292, "c": 11.776}, "sites": [["Ba", "2b", "1/3", "2/3", -0.0003], ["B", "6c", 0.0848, 0.4711, 0.3477], ["B", "6c", 0.1365, 0.7194, 0.4023], ["B", "6c", 0.1797, 0.5448, 0.4887], ["B", "6c", 0.2121, 0.6998, 0.2613], ["H", "6c", 0.0016, 0.7596, 0.9223], ["H", "6c", 0.0739, 0.4586, 0.5706], ["H", "6c", 0.0902, 0.4223, 0.8249], ["H", "6c", 0.1243, 0.7243, 0.1816]], "relaxed_in": "r²SCAN", "starting_structure": "a calculated one from the Materials Project"}, "ground_state": {"method": "r²SCAN", "program": "dft", "energy_above_hull_meV_per_atom": 0, "magnetic_order": "none"}, "run_times": {"this_property": ["r²SCAN relaxation in a fixed cell for the elastic constants, 5 runs (50 atoms, 48 k-points): from 17 s (1 step) to 29 s (4 steps) on 16 vCPUs (AMD EPYC), summing to 2.2 min."]}}